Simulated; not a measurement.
{"series": "Exchange of hydroxide, oxide or water for HF, to give Nb(V) with 3 × fluoride, at a net charge of q", "what_changes": "the net charge q, by protons", "about": "These values are gathered from the members' own records, and the series may have further members that aren't given here. A pair of members is compared in the methods that have both. The methods disagree on it if two put it in opposite orders, each by more than any stated margin, and it's otherwise too close to tell if one is within that margin. Signs are counted likewise. A percentage is null where the mean size is within the margin. Agreement between methods doesn't show that they're right.", "quantities": [{"quantity": "log₁₀ K of exchange, with 12 outer waters", "methods_and_checks": ["Single points in def2-TZVPD and SMD water, with any CCSD(T) in a local approximation (DLPNO) and near its basis limit, on B3LYP-D4's structures and vibrations of the lowest forms that a learned potential proposed, at 25 °C. Any CCSD(T) has ωB97M-V's outer waters. All methods share their arrangements, which scatter by about 6 kJ/mol a solute, so small differences between members may be chance. We found too few measured constants of this sort to check it. As a rough guide, this is the check of our binding constants. Against 553 binding constants that were measured, or follow from measured constants, ωB97M-V's values with 12 outer waters were 2.5 powers of ten off on average (50% of their mean size), with a mean error of +1.8.", "The local approximation can err more for a metal's oxo ions than for other species. On seven such reactions it was within 0.04 eV of canonical CCSD(T) for four, and off by 1.0, 2.2 and 2.3 powers of ten for the rest, the last being for HMnO₄'s pKa with no outer waters, which it puts at −2.0 against the canonical −4.3 (about 50% off)."], "members": [{"member": "q = 0", "note": "[NbOF₂(OH)(H₂O)₂] + HF ⇌ [NbOF₃(H₂O)₂] + H₂O.", "ωB97M-V": 3.1, "PBE0-D3(BJ)": 2.9, "r²SCAN-D4": 2.0, "CCSD(T)": 2.8}, {"member": "q = −1", "note": "[NbOF₂(OH)₂(H₂O)]⁻ + HF ⇌ [NbOF₃(OH)(H₂O)]⁻ + H₂O.", "ωB97M-V": 4.3, "PBE0-D3(BJ)": 3.9, "r²SCAN-D4": 2.7, "CCSD(T)": 4.2}], "agreement": {"margin": 0.5, "all methods": {"on_each_member's_sign": {"agree": 2, "disagree": 0}, "on_each_pair's_order": {"agree": 1, "disagree": 0}}, "PBE0-D3(BJ) against ωB97M-V": {"on_each_member's_sign": {"agree": 2, "disagree": 0}, "on_each_pair's_order": {"agree": 1, "disagree": 0}, "mean_difference": -0.3, "mean_absolute_difference_as_percent_of_the_mean_size": 8.1, "mean_absolute_difference_in_changes_between_members_as_percent_of_their_mean_size": 16.7}, "r²SCAN-D4 against ωB97M-V": {"on_each_member's_sign": {"agree": 2, "disagree": 0}, "on_each_pair's_order": {"agree": 1, "disagree": 0}, "mean_difference": -1.35, "mean_absolute_difference_as_percent_of_the_mean_size": 36.5, "mean_absolute_difference_in_changes_between_members_as_percent_of_their_mean_size": 41.7}, "CCSD(T) against ωB97M-V": {"on_each_member's_sign": {"agree": 2, "disagree": 0}, "on_each_pair's_order": {"agree": 1, "disagree": 0}, "mean_difference": -0.2, "mean_absolute_difference_as_percent_of_the_mean_size": 5.4, "mean_absolute_difference_in_changes_between_members_as_percent_of_their_mean_size": 16.7}}}, {"quantity": "log₁₀ K of exchange, with no outer waters", "methods_and_checks": ["Single points in def2-TZVPD and SMD water, with any CCSD(T) in a local approximation (DLPNO) and near its basis limit, on B3LYP-D4's structures and vibrations of the lowest forms that a learned potential proposed, at 25 °C. Each species' form was chosen by ωB97M-V, allowing for outer waters, and so needn't be its lowest without them, or in another method. We found too few measured constants of this sort to check it. As a rough guide, this is the check of our binding constants. Against 553 binding constants that were measured, or follow from measured constants, ωB97M-V's values with no outer waters were 9.3 powers of ten off on average (185% of their mean size), with a mean error of +9.3.", "The local approximation can err more for a metal's oxo ions than for other species. On seven such reactions it was within 0.04 eV of canonical CCSD(T) for four, and off by 1.0, 2.2 and 2.3 powers of ten for the rest, the last being for HMnO₄'s pKa with no outer waters, which it puts at −2.0 against the canonical −4.3 (about 50% off)."], "members": [{"member": "q = 0", "note": "[NbOF₂(OH)(H₂O)₂] + HF ⇌ [NbOF₃(H₂O)₂] + H₂O.", "ωB97M-V": 7.0, "PBE0-D3(BJ)": 6.6, "r²SCAN-D4": 7.2, "LC-ωPBE-D3(BJ)": 7.6, "CCSD(T)": 6.7}, {"member": "q = −1", "note": "[NbOF₂(OH)₂(H₂O)]⁻ + HF ⇌ [NbOF₃(OH)(H₂O)]⁻ + H₂O.", "ωB97M-V": 10.5, "PBE0-D3(BJ)": 10.5, "r²SCAN-D4": 11.2, "LC-ωPBE-D3(BJ)": 10.9, "CCSD(T)": 10.3}], "agreement": {"margin": 0.5, "all methods": {"on_each_member's_sign": {"agree": 2, "disagree": 0}, "on_each_pair's_order": {"agree": 1, "disagree": 0}}, "PBE0-D3(BJ) against ωB97M-V": {"on_each_member's_sign": {"agree": 2, "disagree": 0}, "on_each_pair's_order": {"agree": 1, "disagree": 0}, "mean_difference": -0.2, "mean_absolute_difference_as_percent_of_the_mean_size": 2.3, "mean_absolute_difference_in_changes_between_members_as_percent_of_their_mean_size": 11.4}, "r²SCAN-D4 against ωB97M-V": {"on_each_member's_sign": {"agree": 2, "disagree": 0}, "on_each_pair's_order": {"agree": 1, "disagree": 0}, "mean_difference": 0.45, "mean_absolute_difference_as_percent_of_the_mean_size": 5.1, "mean_absolute_difference_in_changes_between_members_as_percent_of_their_mean_size": 14.3}, "LC-ωPBE-D3(BJ) against ωB97M-V": {"on_each_member's_sign": {"agree": 2, "disagree": 0}, "on_each_pair's_order": {"agree": 1, "disagree": 0}, "mean_difference": 0.5, "mean_absolute_difference_as_percent_of_the_mean_size": 5.7, "mean_absolute_difference_in_changes_between_members_as_percent_of_their_mean_size": 5.7}, "CCSD(T) against ωB97M-V": {"on_each_member's_sign": {"agree": 2, "disagree": 0}, "on_each_pair's_order": {"agree": 1, "disagree": 0}, "mean_difference": -0.25, "mean_absolute_difference_as_percent_of_the_mean_size": 2.9, "mean_absolute_difference_in_changes_between_members_as_percent_of_their_mean_size": 2.9}}}, {"quantity": "the product's shortest bond from the centre to that ligand, in Å", "methods_and_checks": ["B3LYP-D4 in C-PCM water, with no outer waters. Each species' form was chosen by ωB97M-V, allowing for outer waters, and so needn't be its lowest without them, or in another method."], "members": [{"member": "q = 0", "note": "In [NbOF₃(H₂O)₂].", "B3LYP-D4": 1.91}, {"member": "q = −1", "note": "In [NbOF₃(OH)(H₂O)]⁻.", "B3LYP-D4": 1.965}]}]}